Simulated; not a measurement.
{"material": "amorphous Zr₆₃Ta₃₇", "nominal_atomic_percent": {"Ta": 37.0, "Zr": 63.0}, "how_its_cells_were_made": "The learned potential PET-MAD-S 1.6 cooled 6 melts of about 100 atoms (starting temperature 2300 to 2500 K) at 18 to 19 K/ps, with its pressure corrected to DFT's, to 45% of their starting temperature, and then to 300 K in a few ps. VASP, in r²SCAN at one k-point, without spin, then relaxed each glass's atoms and volume at 0 K. So fast a quench leaves more disorder than a real glass has, and the composition may really crystallise or unmix.", "cell": "Number 1 of 6. One cell's values scatter about the glass's.", "atoms_in_the_cell": {"Ta": 36, "Zr": 62}, "structure": {"method": "A learned potential's quench, relaxed in r²SCAN by VASP.", "cubic_cell_side_angstrom": 12.817, "positions_angstrom": {"Ta": [[8.52, 8.12, 5.25], [0.28, 4.24, 7.67], [10.41, 4.14, 1.13], [4.23, 3.16, 10.15], [11.29, 2.92, 5.95], [2.95, 7.24, 0.96], [12.06, 3.09, 3.08], [1.38, 3.16, 5.11], [2.91, 5.43, 9.28], [11.28, 2.0, 8.73], [9.05, 7.42, 2.58], [0.32, 3.15, 0.38], [0.83, 1.46, 7.27], [8.32, 9.15, 0.71], [5.83, 8.2, 6.28], [1.01, 0.39, 12.59], [9.77, 9.33, 11.1], [2.59, 7.77, 10.77], [7.83, 6.62, 7.48], [1.69, 10.37, 10.17], [6.8, 6.11, 4.12], [6.3, 10.87, 1.17], [1.77, 1.56, 2.33], [4.66, 12.07, 3.25], [6.87, 12.25, 8.38], [3.87, 9.57, 2.16], [5.42, 0.48, 10.88], [11.22, 7.92, 4.06], [10.13, 6.93, 12.6], [8.91, 1.99, 0.91], [5.89, 7.6, 1.53], [4.58, 1.92, 2.76], [6.42, 0.75, 0.77], [0.0, 0.75, 4.46], [8.3, 11.21, 5.97], [12.76, 12.68, 9.46]], "Zr": [[3.29, 3.12, 7.41], [2.03, 4.63, 2.47], [7.35, 3.17, 3.07], [6.49, 9.42, 3.72], [9.23, 4.18, 11.38], [1.18, 8.23, 3.04], [7.45, 12.63, 3.31], [6.73, 4.91, 9.69], [10.82, 6.28, 6.75], [4.82, 5.9, 11.86], [0.52, 7.08, 8.74], [7.91, 9.41, 8.42], [1.88, 5.23, 12.09], [8.21, 1.35, 10.71], [10.49, 9.41, 6.66], [12.29, 6.2, 1.58], [11.8, 0.25, 1.73], [1.7, 11.61, 2.66], [3.35, 2.44, 12.77], [3.97, 0.27, 7.86], [1.39, 11.29, 7.17], [6.32, 3.14, 12.32], [9.44, 10.48, 3.33], [2.95, 0.66, 5.11], [1.61, 9.93, 0.22], [7.49, 7.57, 11.18], [4.47, 3.98, 4.62], [5.43, 11.15, 6.17], [12.61, 8.03, 11.67], [5.27, 5.45, 6.98], [7.77, 3.95, 6.08], [12.31, 10.68, 4.3], [9.12, 12.05, 0.42], [4.01, 7.09, 3.93], [9.87, 1.17, 3.97], [9.61, 4.09, 8.43], [3.13, 9.95, 4.95], [7.23, 10.9, 11.11], [4.66, 9.15, 12.15], [1.16, 2.77, 10.14], [5.29, 7.51, 9.22], [9.82, 5.03, 4.04], [11.81, 11.26, 11.73], [2.41, 5.96, 6.38], [11.99, 4.9, 10.75], [4.97, 4.81, 1.86], [8.75, 1.25, 6.93], [11.32, 9.44, 1.41], [12.76, 5.52, 4.69], [7.78, 5.48, 0.93], [9.72, 11.93, 9.29], [11.2, 12.51, 6.66], [6.29, 2.35, 8.38], [3.76, 12.2, 0.34], [11.14, 1.61, 11.7], [4.66, 10.59, 9.44], [0.54, 8.47, 6.03], [3.06, 8.65, 7.79], [5.97, 1.31, 5.52], [11.98, 9.81, 9.01], [10.14, 7.0, 9.58], [2.69, 0.34, 10.33]]}}, "density": {"method": "The volume that VASP's r²SCAN gave after the learned potential's quench.", "known_error": "Against 31 measured amorphous metals it was 3% high on average, and its root-mean-square error in a change was 9%.", "g_per_cm3": 9.6}, "resistivity": {"method": "Calculated by the Kubo–Greenwood formula, in r²SCAN without spin, by our plane-wave PAW DFT code, at 500 eV on a shifted 3×3×3 mesh. The formula's delta function is broadened to a half-width of 0.1 eV at 1/e of its height. The conductivity is averaged over the axes. The structure is VASP's relaxed one, with no thermal motion, so the temperature enters only by the Fermi function. Spin–orbit coupling, localisation beyond the cell, and a real sample's impurities, voids and surfaces are left out.", "known_error": "It narrowly missed our bar on 93 measured amorphous metals with under 40% of Mn, Fe and Co. It was about 10% low on average, and the root-mean-square error of the logarithm was 26% (32% among films), against 53% for one constant. By a split made afterwards, the 71 that are based on transition metals give 21% against 28%, with 83% of clearly different pairs in the right order, where our bar is 85%. All ten that measure over 300 µΩ cm came out at 0.4 to 0.7 of that. Only one of the 93 held nitrogen, and none was a boride or phosphide of an early transition metal.", "at_300_k_microohm_cm": 129.0, "at_other_broadenings_microohm_cm": {"0.05 eV": 131.0, "0.2 eV": 132.0, "0.4 eV": 129.0}, "notes_on_the_results": {"cautions": ["Among the checked alloys that were calculated at 100 to 200 µΩ cm, one constant did as well as this method (22%), so a small difference from another such alloy may not be real."]}}, "density_of_states": {"method": "Our sums over the same levels, in r²SCAN without spin, by our plane-wave PAW DFT code, each broadened by exp(−x²/s²) with s = 0.15 eV, and counting both spins.", "known_error": "It wasn't checked against measurements. A measured Sommerfeld coefficient is larger than the bare one, by the electrons' coupling to vibrations and spins.", "at_the_fermi_level_per_ev_and_atom": 1.1}, "run_times": ["r²SCAN ground state and Kubo–Greenwood sums in our DFT code (98 atoms): 398 s on 16 vCPUs (AMD EPYC)."]}